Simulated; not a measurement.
{"material": "amorphous Zn₄₁Ga₃₂In₂₇ oxide", "nominal_atomic_percent": {"Ga": 13.94, "In": 11.76, "O": 56.43, "Zn": 17.86}, "how_its_cells_were_made": "The learned potential PET-MAD-S 1.6 cooled 6 melts of about 101 atoms (starting temperature 3000 to 3600 K) at 65 to 79 K/ps, with its pressure corrected to DFT's, to 45% of their starting temperature, and then to 300 K in a few ps. VASP, in r²SCAN+rVV10 without spin, then relaxed each glass's atoms and volume at 0 K. Springs kept the hot anions from pairing. So fast a quench leaves more disorder than a real glass has, and the composition may really crystallise or unmix.", "cell": "Number 6 of 6. One cell's values scatter about the glass's.", "atoms_in_the_cell": {"Ga": 14, "In": 12, "O": 57, "Zn": 18}, "structure": {"method": "A learned potential's quench, last relaxed in r²SCAN+rVV10 by our DFT code.", "cubic_cell_side_angstrom": 10.889, "positions_angstrom": {"Ga": [[9.53, 4.5, 9.65], [6.63, 4.14, 0.66], [7.58, 2.53, 3.16], [8.86, 5.51, 1.8], [7.58, 6.73, 8.53], [1.05, 8.88, 7.57], [2.6, 3.89, 7.75], [2.07, 4.98, 3.05], [8.68, 0.83, 0.76], [3.89, 7.53, 8.72], [1.58, 9.74, 4.63], [8.0, 1.47, 8.54], [10.57, 6.66, 5.06], [6.36, 9.93, 2.05]], "In": [[5.68, 5.26, 3.66], [2.55, 6.62, 5.44], [7.64, 8.46, 4.74], [6.28, 9.64, 9.94], [9.84, 8.03, 10.41], [1.54, 2.78, 10.81], [8.75, 9.45, 7.59], [5.86, 2.85, 5.93], [9.79, 8.79, 2.44], [5.22, 1.66, 0.42], [3.49, 2.26, 3.44], [0.25, 1.33, 3.2]], "O": [[4.97, 9.0, 8.53], [3.63, 5.57, 3.9], [4.4, 3.53, 7.39], [8.31, 5.03, 8.33], [1.77, 4.92, 6.52], [2.31, 8.72, 8.89], [4.64, 0.55, 9.68], [7.9, 4.48, 3.14], [8.28, 4.7, 0.2], [9.71, 10.1, 0.58], [6.84, 0.18, 0.63], [5.63, 5.45, 1.47], [1.72, 3.29, 3.75], [2.21, 4.73, 1.21], [4.9, 10.4, 3.04], [8.53, 7.26, 1.32], [10.46, 4.77, 2.15], [2.86, 8.49, 4.35], [6.39, 5.11, 5.75], [7.14, 10.67, 8.27], [0.19, 10.08, 3.48], [6.14, 7.35, 3.5], [5.17, 3.17, 4.01], [5.36, 3.61, 10.33], [7.5, 2.07, 4.91], [2.77, 3.86, 9.57], [9.92, 5.0, 5.55], [1.46, 0.86, 9.59], [3.44, 1.7, 1.44], [0.56, 1.56, 1.22], [10.33, 2.34, 4.8], [10.82, 3.27, 9.46], [8.42, 1.92, 10.22], [9.48, 1.07, 7.53], [8.72, 10.03, 5.65], [3.78, 6.86, 7.03], [8.05, 7.37, 6.81], [5.79, 8.69, 5.75], [3.49, 6.83, 10.36], [7.95, 8.26, 9.47], [5.67, 8.72, 0.81], [8.97, 1.54, 2.43], [0.45, 7.81, 1.05], [7.88, 9.62, 2.96], [1.71, 2.32, 7.06], [9.32, 7.43, 4.01], [1.06, 6.24, 3.92], [6.71, 2.59, 7.88], [6.47, 2.64, 1.71], [10.46, 9.08, 8.65], [2.4, 9.89, 0.61], [1.49, 10.27, 6.42], [2.36, 0.58, 4.03], [10.47, 6.05, 10.06], [5.82, 6.26, 8.59], [0.71, 7.72, 6.17], [4.64, 0.89, 6.49]], "Zn": [[9.02, 1.04, 5.59], [5.48, 10.11, 6.99], [0.64, 10.77, 0.22], [3.24, 10.61, 2.11], [6.51, 7.19, 1.52], [0.82, 3.49, 5.65], [2.23, 8.03, 0.2], [8.23, 5.26, 6.31], [0.63, 5.81, 0.78], [0.25, 1.68, 8.28], [2.72, 0.87, 6.29], [2.94, 10.47, 9.6], [3.82, 5.01, 10.86], [4.71, 8.68, 4.09], [9.83, 4.04, 3.85], [5.64, 6.82, 6.53], [5.89, 4.33, 8.53], [4.78, 1.81, 8.28]]}}, "density": {"method": "The volume that VASP's r²SCAN+rVV10 gave after the learned potential's quench.", "known_error": "It was 4% from the measured density (root mean square) in 45 oxide glasses and dense films.", "g_per_cm3": 5.71}, "thermal_conductivity": {"method": "Calculated by the harmonic theory of Allen and Feldman, in r²SCAN+rVV10 without spin, by our plane-wave PAW DFT code. That relaxed the cell's atoms again at its volume, to 0.003 eV/Å, and found its force constants by perturbation theory, at 500 eV and Γ. They were interpolated to 4×4×4 wavevectors, with the long-ranged forces of the Born charges. A mode's diffusivity sums its couplings to the others by the heat flux, and we gave that sum's delta function a Gaussian's standard deviation of 0.95 meV, which is four spacings of the lower half of the modes. The modes have Bose–Einstein statistics, and the structure is frozen at every temperature. Anharmonicity, the long free paths of sound waves, any electrons' heat and a film's interfaces are left out.", "known_error": "It usually reads low, and it failed its check on films. For about 55 bulk oxide glasses at room temperature, it gave a median 0.8 of the measured value, and 0.65 to 1.1 for eight in ten. About a quarter of those were measured as diffusivities, which we multiplied by our own heat capacities. For 19 oxide and nitride films the median was 0.8 too, but that range was 0.5 to 1.6, and it predicted the changes between one laboratory's films no better than assuming none. In–Zn and In–Ga–Zn oxides read 0.45 to 0.75, and no oxide of Hf or Zr could be checked. Other temperatures are nearly unchecked, and the cold values can be much lower still, as Si₃N₄'s was at 100 K.", "at_300_k_w_per_m_k": 0.718, "along_x_y_and_z_at_300_k_w_per_m_k": [0.701, 0.717, 0.736], "by_temperature_w_per_m_k": {"100 K": 0.441, "150 K": 0.558, "200 K": 0.633, "250 K": 0.683, "300 K": 0.718, "400 K": 0.76, "500 K": 0.782, "600 K": 0.796}}, "dielectric_response": {"method": "Perturbation theory in r²SCAN+rVV10 by our DFT code, on a shifted 2×2×2 mesh, with the ions' part from the harmonic modes at Γ. One soft mode can dominate that part in a cell.", "known_error": "These weren't themselves checked against measurements. In 356 oxide cells both constants were a median 2% above those of a method in VASP, whose static constant erred by about 25% against measured oxides. That one was 1.6 to 1.8 times too high for five of nine films with much La or Zr, and only 0.4 to 0.6 of the four highest measured constants, those of Nb₂O₅, SrTa₂O₆, LaLuO₃ and a bismuth borate.", "electronic_dielectric_constant": 4.0, "static_dielectric_constant": 15.5, "mean_born_charges_e": {"Ga": 2.83, "In": 3.19, "O": -2.03, "Zn": 2.1}}, "run_times": ["r²SCAN+rVV10 relaxation, perturbation theory with a field and Allen–Feldman sums in our DFT code (101 atoms): 634 s on 16 vCPUs (AMD EPYC)."]}